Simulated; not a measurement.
{"formula": "Sr2CaSbN", "space_group": "P4/mmm", "property": "band gap under pressure", "method": {"name": "r²SCAN+rVV10, from cells of slightly less and more volume with the shape and atoms relaxed, at 0 K", "program": "dft", "known_error": "In our tests of r²SCAN on nine mostly stiff crystals without moments, the gap's dE/d ln V was on average 1.0 eV from the measured one and its dE/dP 7 meV per GPa, though a soft crystal's error per GPa can be many times that."}, "notes": ["The slopes leave out spin–orbit coupling, which can change them."], "caution": "The crystal's structure or ground state is in some doubt; see the notes after the results.", "structure": {"cell": {"a": 5.16, "c": 4.865}, "sites": [["Sr", "2e", 0, 0.5, 0.5], ["Ca", "1a", 0, 0, 0], ["Sb", "1c", 0.5, 0.5, 0], ["N", "1b", 0, 0, 0.5]], "relaxed_in": "r²SCAN+rVV10", "starting_structure": "a calculated one from the Alexandria database"}, "values": {"gap_slope_with_pressure_meV_per_GPa": -33.3, "gap_slope_with_log_volume_eV": 1.84, "least_direct_gap_slope_with_log_volume_eV": 1.84, "hydrostatic_bulk_modulus_GPa": 55.4}, "ground_state": {"method": "r²SCAN+rVV10", "program": "dft", "energy_above_hull_meV_per_atom": 16, "band_gap_eV": 0.42, "band_gap_with_spin_orbit_eV": 0.37, "magnetic_order": "none"}, "notes_on_the_results": {"notes": ["With 2% less and more volume (steps of 0.02 in ln V), and the shape and atoms relaxed, the pressure changes by +1.15 and −1.06 GPa, which is a bulk modulus of 55.4 GPa. Each 1% of volume changes a by 0.35% and c by 0.31%.", "The r²SCAN+rVV10 gap changes by −39 meV when squeezed and by +35 meV when stretched, so dE/d ln V is 1.84 eV and dE/dP is −33.3 meV per GPa.", "The gap stays direct, so the least direct gap has nearly the same slope.", "The remaining notes are on the crystal's structure and ground state.", "In r²SCAN+rVV10, a gap as narrow as this crystal's is often half the real one, or less."]}, "run_times": {"this_property": ["r²SCAN+rVV10 relaxation in a fixed cell, 5 runs (5 atoms, 288 k-points, 1 step): 7 to 9 s each on 4 vCPUs (AMD EPYC), summing to 43 s.", "r²SCAN+rVV10 single point with band energies, 3 runs (5 atoms, 180 k-points, bands at 24 k-points): 8 to 9 s each on 4 vCPUs (AMD EPYC), summing to 26 s.", "Together these used 4.6 vCPU-minutes."]}}